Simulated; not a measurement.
{"formula": "PbScPuO6", "space_group": "P-31c", "property": "Bader charges", "method": {"name": "r²SCAN+U (U = 1 eV on Pu), with Bader's analysis of the density", "program": "our DFT code", "known_error": "In our tests on over 100 crystals, our DFT code's and VASP's mean charges of an element differed by 0.01 e in the median, and by about 0.3 e at most, in perchlorates, where our DFT code's match a calculation with all the electrons."}, "notes": ["A Bader charge is not an oxidation state: in a salt it's usually smaller, and in an alloy it also counts how the atoms share the space.", "Our own script averages the atoms' charges, and gives any maximum of the density on a bond between two like atoms of a non-metal or metalloid to those atoms.", "The values leave out spin–orbit coupling.", "The remaining notes are on the crystal's structure and ground state.", "With spin–orbit coupling a gap in r²SCAN+U is usually too narrow, so it needn't be nearer the real one than the gap without.", "r²SCAN+U can choose the wrong magnetic order, or give one to a crystal that really has none."], "caution": "The crystal's structure or ground state is in some doubt; see the notes after the results.", "structure": {"cell": {"a": 5.532, "c": 10.359}, "sites": [["Pb", "2b", 0, 0, 0], ["Sc", "2c", "1/3", "2/3", 0.25], ["Pu", "2d", "2/3", "1/3", 0.25], ["O", "12i", 0.015, 0.3771, 0.6458]], "relaxed_in": "r²SCAN+U (U = 1 eV on Pu)", "starting_structure": "a calculated one from the Alexandria database"}, "values": {"mean_charges_e": {"Pb": 1.56, "Sc": 2.09, "Pu": 2.74, "O": -1.06}, "mean_basin_volumes_Å3": {"Pb": 22.0, "Sc": 8.6, "Pu": 13.2, "O": 15.6}}, "ground_state": {"method": "r²SCAN+U", "program": "our DFT code", "energy_above_hull_meV_per_atom": 150, "magnetic_order": "antiferromagnetic"}, "notes_on_the_results": {"notes": ["The remaining notes are on the crystal's structure and ground state.", "The ground state's moments on plutonium are the spins alone, without the orbital moments that spin–orbit coupling brings. The real moments on plutonium, and their order, may be quite different, or they may vanish.", "The ground state's band edges weren't searched for again with spin–orbit coupling, so its gap with that may be too wide."]}, "run_times": {"this_property": ["Our DFT code, r²SCAN+U single point with Bader charges (36 atoms, 96 k-points, spin-polarised): 3.1 min on 16 vCPUs (Intel Xeon)."]}}